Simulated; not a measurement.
{"formula": "MgAg2Au", "space_group": "I-4m2", "property": "relaxed structure and formation energy", "method": {"name": "r²SCAN", "program": "dft", "known_error": "On alloys and other crystals with few anions or none in our tests, it missed measured formation enthalpies by 0.05 eV per atom and volumes by 1.5% on average. Its competing phases and elements may have used any of our builds. Put on one zero, their energies agreed within 0.13 meV per atom in nine of ten, but about one magnetic run in fifty ended in another state."}, "notes": ["A learned potential took the relaxation's first steps, and DFT finished it. No distortion of lower symmetry was looked for, except any that an order of spins or orbitals brings, so the crystal may be unstable against one.", "The values with spin–orbit coupling rest on a further run, with no atom moved. All the others leave it out.", "The hull is built from a list of measured and predicted phases of these elements, in the same method. Most of those were relaxed by a learned potential and then loosely by DFT, which in a few left the potential's cell as it was.", "In our tests the cohesive energies of 22 transition metals missed by 0.4 eV per atom on average, and a compound carries its elements' errors in proportion.", "The states at the Fermi level are averaged over about 0.1 eV.", "A label such as Ag1 counts that element's sites, in the structure's order.", "The formation energy is relative to hcp Mg, fcc Ag and fcc Au."], "values": {"formation_energy_eV_per_atom": -0.264, "energy_above_hull_meV_per_atom": 41, "cohesive_energy_eV_per_atom": 2.98, "band_gap_eV": 0.0, "states_at_fermi_level_per_eV_per_atom": 0.27, "unenhanced_sommerfeld_coefficient_mJ_per_K2_per_mol_of_atoms": 0.63, "density_g_per_cm3": 10.45, "volume_Å3_per_atom": 17.36, "magnetic_order": "none", "formation_energy_with_spin_orbit_eV_per_atom": -0.267, "band_gap_with_spin_orbit_eV": 0.0, "states_at_fermi_level_with_spin_orbit_per_eV_per_atom": 0.27, "dimensions_of_bonding": 3, "is_polar": false, "nearest_neighbours_Å": {"Ag–Ag": 2.89, "Mg–Ag": 2.89, "Mg–Au": 2.89}, "neighbours": {"Mg": "8 Ag (4 at 2.89 and 4 at 2.95 Å) and 4 Au at 2.89 Å [cuboctahedron]", "Ag1": "4 Ag at 2.89 Å, 4 Au at 2.89 Å and 4 Mg at 2.95 Å [cuboctahedron]", "Ag2": "4 Mg at 2.89 Å, 4 Ag at 2.89 Å and 4 Au at 2.95 Å [cuboctahedron]", "Au": "4 Mg at 2.89 Å and 8 Ag (4 at 2.89 and 4 at 2.95 Å) [cuboctahedron]"}, "lowest_mixture_of_other_formulas": [{"formula": "MgAu", "space_group": "Pm-3m", "share_of_atoms": 0.5, "formation_energy_eV_per_atom": -0.61, "structure_is_from": "the Materials Project"}, {"formula": "Ag", "share_of_atoms": 0.5}], "energy_above_that_mixture_meV_per_atom": 41}, "structure": {"cell": {"a": 4.165, "c": 8.007}, "sites": [["Mg", "2a", 0, 0, 0], ["Ag", "2b", 0, 0, 0.5], ["Ag", "2c", 0, 0.5, 0.25], ["Au", "2d", 0, 0.5, 0.75]], "relaxed_in": "r²SCAN", "before_relaxation": {"source": "a calculated one from the Alexandria database", "space_group": "I-4m2", "cell": {"a": 4.186, "c": 8.172}, "sites": [["Mg", "2a", 0, 0, 0], ["Ag", "2b", 0, 0, 0.5], ["Ag", "2c", 0, 0.5, 0.25], ["Au", "2d", 0, 0.5, 0.75]]}}, "notes_on_the_results": {"notes": ["Another structure of this formula, one from OQMD in space group I4/mmm, is level with the crystal, and has nearly the same volume.", "No lower state came from starting with parallel spins."]}, "run_times": {"relaxation_and_ground_state": ["The learned potential PET-MAD, first guess at the structure, which DFT may not use (4 atoms): 18 s on 4 vCPUs (AMD EPYC).", "r²SCAN single point, 4 runs (4 atoms): from 7 s (432 k-points, light settings) to 10 s (432 k-points, spin-polarised, light settings) on 4 vCPUs, summing to 32 s.", "r²SCAN relaxation (4 atoms, 600 k-points, 6 steps): 19 s on 4 vCPUs (Intel Xeon).", "r²SCAN relaxation (4 atoms, 3,456 k-points, 6 steps): 18 s on 16 vCPUs (AMD EPYC).", "r²SCAN single point with band energies (4 atoms, 600 k-points, bands at 278 k-points): 14 s on 4 vCPUs (AMD EPYC).", "r²SCAN single point with density of states (4 atoms, 2,025 k-points): 17 s on 4 vCPUs (AMD EPYC).", "r²SCAN+SOC single point with density of states (4 atoms, 2,025 k-points): 15 s on 16 vCPUs (AMD EPYC).", "Together these used 15 vCPU-minutes."]}}